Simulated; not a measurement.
{"step": "BO* → B* + O*", "face": "Mo(110)", "about": "Part of a network of reactions for the thermal atomic layer deposition of Mo on itself. The slab was cut from the crystal at rev-vdW-DF2's lattice (a = 3.149 Å), and is 6.7 Å thick, with its lowest 50% of atoms held. In rev-vdW-DF2's tests of this slab with Cl, CO and an adatom, a finer k-mesh than the energies' moved an energy of adsorption by up to 0.03 eV (1.5%), a wider cell (where the site was the same) by 0.02 eV (0.8%), and more held layers by 0.02 eV (0.9%), where the percentages are of those energies' mean size. ", "method": "Plane-wave PAW DFT in our DFT code. rev-vdW-DF2 made the structures and vibrations, from starts that learned potentials proposed, and r²SCAN+rVV10, optB88-vdW and RPBE are single points on those structures. optB88-vdW is close kin to rev-vdW-DF2, so their agreement shows little, and RPBE has no dispersion, so it binds large fragments too weakly. A star marks what is adsorbed. Each fragment is alone in its cell on a clean face, where a film that grows is crowded and rough. Energies are electronic, with no zero-point energy unless they say so. The slab is Mo64, with its lowest 32 atoms held, in a cell of 1.12 nm² by 22.5 Å, with a dipole correction. Its k-mesh is 2×2 shifted for structures and 3×3 for energies, which are extrapolated from a Gaussian smearing of 0.2 eV. Each energy had a search for lower electronic states. rev-vdW-DF2's also tested for a magnet, and the other methods have spin only where it found one. Wavenumbers are with the slab held still, so by the reduced mass the stretch of a bond to one of its atoms is too low, by up to about half where that atom is much the lighter. Reactants and products are each at their lowest found, and apart, from runs that aren't among those timed here. Atoms count as bonded within 1.22 times the sum of their covalent radii plus 0.1 Å, and hollows of different stacking aren't told apart.", "search": "The learned potential PET-MAD began 18 scans and 40 guesses with the bonds half made, and refined the lowest, which it also tried at 24 other places. Another learned potential climbed from 32 copies of the lowest tops. DFT tried 1 of the lowest paths, and a lower one may exist. Moves between sites and conformers are taken to be faster than the step. One calculator jumped between all these structures, which is the likely cause of any warning on its trajectory's energy.", "known_errors": ["Against 15 barriers of small molecules on Ru, Rh, Ir and NiAl, derived from measurements (three are those of functionals that match molecular beams, one of them RPBE), the mean absolute error was 0.41 eV (46% of the mean size) in rev-vdW-DF2, 0.50 (55%) in r²SCAN+rVV10, 0.35 (39%) in optB88-vdW and 0.16 (18%) in RPBE. On average rev-vdW-DF2 put the 7 from the gas 0.56 eV (77%) too low, the 5 splittings on the surface 0.29 eV (31%) too low and the 3 recombinations 0.28 eV (22%) too high. In rev-vdW-DF2, 29 differences between them of over 0.2 eV (0.87 on average) were 58% off, and 86% had the right sign. So rev-vdW-DF2 missed our pass mark (0.2 eV and 25%, with differences under 50% off and 85% right in sign). RPBE met it. Trends between faces are barely tested. No measured case had a halogen, a precursor or a large ligand, or was on Mo or a silicide.", "No measured case had B, Si, P, a bare cluster or a C–C scission, and the error in an energy of formation grows with each atom.", "A random 162 steps were searched again on PET-MAD alone, about three times as hard and from another seed. In rev-vdW-DF2 its top was over 0.1 eV lower (about 14% of a typical barrier) in 24, and that much higher in 11. Only 10 of the lower ones were converged saddles that lead to the products, and those were at most 0.5 eV lower.", "As a test of the program alone, VASP made r²SCAN+rVV10 single points on the same structures for 1099 steps of smaller fragments without spin. Its barriers differed from our DFT code's by a mean 0.004 eV (0.6% of their mean size), and by at most 0.03."], "outcome": "The top is a saddle that was converged on DFT's forces, with a negative curvature along its mode. DFT relaxations from its two sides gave the structures before and after it. Those could stop at 0.05 eV/Å, so either may be a shelf and no true minimum.", "top_above_the_reactants_eV": {"rev-vdW-DF2": 1.05, "r²SCAN+rVV10": 1.07, "optB88-vdW": 1.08, "RPBE": 1.12, "range": "0.07 eV, 6% of their mean size (0.03 eV without RPBE)"}, "reaction_energy_eV": {"rev-vdW-DF2": -0.23, "r²SCAN+rVV10": -0.32, "optB88-vdW": -0.21, "RPBE": -0.19, "range": "0.13 eV, 55% of their mean size (0.11 eV without RPBE)", "signs": "agree"}, "rates": {"about": "By transition-state theory, at kT/h over the highest in free energy of the top and the two sides, with no tunnelling, diffusion or count of equivalent paths. Where two fragments meet, a constant is per site, and is to be multiplied by both coverages. The adsorbate's atoms vibrate harmonically on a rigid slab, with imaginary modes and those under 50 cm⁻¹ raised to that, which understates the entropy of what is loosely bound.", "°C": [200, 300, 400], "forward": {"rev-vdW-DF2_zero_point_change_to_the_top_eV": -0.05, "rev-vdW-DF2_prefactor_over_the_top_at_300_°C_per_s": "4.8e+12", "log10_rate_constant_per_s": {"rev-vdW-DF2": [2.0, 3.9, 5.3], "r²SCAN+rVV10": [1.8, 3.7, 5.1], "optB88-vdW": [1.6, 3.6, 5.0], "RPBE": [1.3, 3.3, 4.7], "range": [0.7, 0.6, 0.6], "range_without_RPBE": [0.4, 0.3, 0.3]}}, "backward": {"rev-vdW-DF2_zero_point_change_to_the_top_eV": -0.03, "rev-vdW-DF2_prefactor_over_the_top_at_300_°C_per_s": "8.4e+12", "log10_rate_constant_per_s": {"rev-vdW-DF2": [-0.4, 2.0, 3.6], "r²SCAN+rVV10": [-1.7, 0.9, 2.7], "optB88-vdW": [-0.6, 1.8, 3.5], "RPBE": [-0.7, 1.7, 3.4], "range": [1.3, 1.1, 0.9], "range_without_RPBE": [1.3, 1.1, 0.9]}}}, "in_rev-vdW-DF2": {"apart": {"BO*": "B to 3 Mo; O to 2 Mo", "B*": "B to 4 Mo", "O*": "O to 3 Mo"}, "along_the_path": {"before": {"eV_against_the_top_on_the_structures_mesh": -1.08, "parting_B1–O2_Å": 1.33, "bonded": "B to 3 Mo; O to 2 Mo"}, "top": {"eV_against_the_top_on_the_structures_mesh": 0.0, "parting_B1–O2_Å": 1.95, "bonded": "B to 4 Mo; O to 3 Mo"}, "after": {"eV_against_the_top_on_the_structures_mesh": -0.64, "parting_B1–O2_Å": 2.87, "bonded": "B to 3 Mo; O to 3 Mo"}}, "at_the_top": {"bonds_to_the_slab_Å": {"B1–Mo(s)": [2.11, 2.13, 2.46, 2.54], "O2–Mo(s)": [2.08, 2.11, 2.18]}, "bader_charge_e": -1.41, "bader_charges_e": {"B1": -0.35, "O2": -1.06}, "work_function_eV": {"clean": 4.84, "with_it": 4.97}, "d_band_centre_of_the_bonded_atoms_when_clean_eV": -0.21, "largest_move_of_a_slab_atom_Å": 0.18, "wavenumbers_cm-1": "424i 247 336 449 487 506", "structure_Å": "B1 0.00 0.00 1.29; O2 0.31 -1.92 1.35; Mo(s) -1.10 -1.23 -0.06; Mo(s) -1.81 1.33 0.11; Mo(s) 1.81 -1.19 0.12; Mo(s) 0.93 1.41 0.02; Mo(s) 0.03 -3.69 0.12"}}, "run_times": ["a search for a fragment's poses with the learned potential PET-MAD (66 atoms): 110 s on 16 vCPUs (AMD EPYC).", "a search for a step's saddles with the learned potential PET-MAD (66 atoms): 407 s on 16 vCPUs (AMD EPYC).", "rev-vdW-DF2 search for a saddle and its ends in our DFT code, with the learned potential PET-MAD choosing the steps (66 atoms): 490 s on 16 vCPUs (AMD EPYC).", "rev-vdW-DF2 relaxation of a slab in our DFT code (64 atoms): 29 s on 16 vCPUs (AMD EPYC).", "rev-vdW-DF2 single point on a slab in our DFT code, with a search for lower electronic states, 3 runs (64 to 66 atoms): 19 to 402 s each on 16 vCPUs (AMD EPYC).", "r²SCAN+rVV10 single point on a slab in our DFT code, with a search for lower electronic states, 2 runs (64 to 66 atoms): 123 to 206 s each on 16 vCPUs (AMD EPYC, Intel Xeon).", "optB88-vdW single point on a slab in our DFT code, with a search for lower electronic states, 2 runs (64 to 66 atoms): 37 to 63 s each on 16 vCPUs (AMD EPYC).", "RPBE single point on a slab in our DFT code, with a search for lower electronic states, 2 runs (64 to 66 atoms): 32 to 62 s each on 16 vCPUs (AMD EPYC).", "searches for saddles and their ends with a learned potential, and not DFT (66 atoms): 4 s on one shared H100.", "rev-vdW-DF2 force constants of an adsorbate by finite differences in our DFT code (66 atoms): 227 s on 16 vCPUs (AMD EPYC)."]}